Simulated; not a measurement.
{"formula": "NbSi2", "space_group": "P6_422", "property": "relaxed structure and formation energy", "method": {"name": "r²SCAN", "program": "dft", "known_error": "On alloys and other crystals with few anions or none in our tests, it missed measured formation enthalpies by 0.05 eV per atom and volumes by 1.5% on average. Its competing phases and elements may have used one too. Put on one zero, their energies agreed within 0.13 meV per atom in nine of ten, but about one magnetic run in fifty ended in another state."}, "notes": ["A learned potential took the relaxation's first steps, and DFT finished it. No distortion of lower symmetry was looked for, except any that an order of spins or orbitals brings, so the crystal may be unstable against one.", "The hull is built from a list of measured and predicted phases of these elements, in the same method. Most of those were relaxed by a learned potential and then loosely by DFT, which in a few left the potential's cell as it was.", "In our tests the cohesive energies of 22 transition metals missed by 0.4 eV per atom on average, and a compound carries its elements' errors in proportion.", "The states at the Fermi level are averaged over about 0.1 eV.", "The formation energy is relative to bcc Nb and diamond Si.", "Our list of phases has no other structure of this formula, so none was compared."], "values": {"formation_energy_eV_per_atom": -0.535, "energy_above_hull_meV_per_atom": 0, "cohesive_energy_eV_per_atom": 5.79, "band_gap_eV": 0.0, "states_at_fermi_level_per_eV_per_atom": 0.34, "unenhanced_sommerfeld_coefficient_mJ_per_K2_per_mol_of_atoms": 0.8, "density_g_per_cm3": 5.67, "volume_Å3_per_atom": 14.56, "magnetic_order": "none", "dimensions_of_bonding": 3, "is_polar": false, "nearest_neighbours_Å": {"Si–Si": 2.56, "Nb–Si": 2.61}, "neighbours": {"Nb": "10 Si (4 at 2.61, 4 at 2.74 and 2 at 2.84 Å) and 4 Nb at 3.25 Å", "Si": "5 Si (2 at 2.56, 1 at 2.63 and 2 at 2.84 Å) and 5 Nb (2 at 2.61, 2 at 2.74 and 1 at 2.84 Å)"}, "lowest_mixture_of_other_formulas": [{"formula": "NbSi", "space_group": "Cmcm", "share_of_atoms": 0.667, "formation_energy_eV_per_atom": -0.61, "structure_is_from": "Alexandria"}, {"formula": "Si", "share_of_atoms": 0.333}], "energy_above_that_mixture_meV_per_atom": -129}, "measured": ["Measured at an unlisted temperature: a = 4.794 Å and c = 6.589 Å (Zeitschrift für Metallkunde 33, 378, 1941; COD 1539276). Cells that old were often given in kX units, and so may be 0.2% too short. The relaxed volume is 0.1% smaller. In the measured cell, the relaxed fractional coordinates put every atom within 0.08 Å of its measured place.", "Measured: Sommerfeld coefficient 1.15 mJ/(K²·mol of atoms) (low-temperature specific heat).", "Measured: band gap 0 eV (a metal, no gap).", "Measured: density 5.7 g/cm³ (hexagonal, 298 K).", "Measured: density 5.72 g/cm³ (C40, X-ray density).", "Measured: density 5.7 g/cm³ (X-ray).", "Measured: formation enthalpy -32.1 kcal/mol (298 K).", "Measured: formation enthalpy -138 kJ/mol, or -0.477 eV/atom (298 K).", "Measured: formation enthalpy -138.2 kJ/mol.", "Measured: volume 14.60 Å³/atom (diffraction)."], "structure": {"cell": {"a": 4.796, "c": 6.579}, "sites": [["Nb", "3c", 0.5, 0, 0], ["Si", "6i", 0.1584, 0.3168, 0]], "relaxed_in": "r²SCAN", "before_relaxation": {"source": "a calculated one from the Alexandria database", "space_group": "P6_422", "cell": {"a": 4.813, "c": 6.625}, "sites": [["Nb", "3c", 0.5, 0, 0], ["Si", "6i", 0.1593, 0.3186, 0]]}}, "notes_on_the_results": {"notes": ["The relaxed crystal is itself among the listed phases, one from the Materials Project, and the Materials Project or the COD lists a sample in its space group.", "No lower state came from starting with parallel spins."]}, "run_times": {"relaxation_and_ground_state": ["The learned potential PET-MAD, first guess at the structure, which DFT may not use (9 atoms): 16 s on 4 vCPUs (Intel Xeon).", "r²SCAN single point, 5 runs (9 atoms): from 6 s (384 k-points, light settings) to 12 s (968 k-points) on 4 vCPUs (AMD EPYC), summing to 46 s.", "r²SCAN relaxation (9 atoms, 384 k-points, 5 steps): 15 s on 4 vCPUs (AMD EPYC).", "r²SCAN single point with band energies (9 atoms, 384 k-points, bands at 152 k-points): 18 s on 4 vCPUs (AMD EPYC).", "Together these used 6.3 vCPU-minutes."]}}